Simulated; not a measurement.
{"formula": "La3Te2S", "space_group": "P-3m1", "property": "electron–phonon coupling and superconductivity", "method": {"name": "Harmonic phonons and their coupling to the electrons by linear response in PBEsol, with spin–orbit coupling, and then the isotropic Eliashberg equations, with an assumed μ* of 0.13, the conventional value (arXiv:cond-mat/9604124), which we take at the phonons' root mean square energy", "program": "dft", "known_error": "In our tests on 11 heavy superconductors it gave 0.4 to 3.4 times the measured transition temperatures, and typically 0.8 times."}, "notes": ["The mesh of phonons stands for a supercell 11 Å wide. The electrons' smearing of 0.4 eV, with which the phonons were calculated, can hide a weak charge-density wave. For the sums over the Fermi surface, the phonons and their coupling were interpolated onto a much denser mesh.", "A transition temperature of zero means that none was found down to 0.1 K.", "Our own script gets the gap at 0 K, which is Δ and not 2Δ, from the isotropic transition by Mitrović's fit, the coherence length from that gap, and the penetration depth from λ and the plasma energy, as means over directions for a crystal without defects.", "It's in PBEsol since we don't run r²SCAN's linear response with spin–orbit coupling."], "caution": "Some of these results are doubtful; see the notes after them.", "structure": {"cell": {"a": 4.377, "c": 11.103}, "sites": [["La", "1a", 0, 0, 0], ["La", "2d", "1/3", "2/3", 0.3611], ["Te", "2d", "1/3", "2/3", 0.821], ["S", "1b", 0, 0, 0.5]], "relaxed_in": "r²SCAN+rVV10", "starting_structure": "a calculated one from the Open Quantum Materials Database"}, "values": {"electron_phonon_coupling_lambda": 0.37, "lambda_by_the_element_that_moves": {"La": 0.24, "Te": 0.11, "S": 0.03}, "three_lowest_branches_share_of_lambda_percent": 29, "most_strongly_coupled_share_of_the_zone_that_gives_half_of_lambda_percent": 46, "superconducting_temperature_K": 0.11, "superconducting_temperature_at_other_mu_star_K": {"0.10": 0.31, "0.16": 0}, "superconducting_temperature_anisotropic_K": 0.14, "superconducting_temperature_by_mcmillans_formula_K": 0.13, "superconducting_temperature_by_allen_and_dynes_formula_K": 0.13, "superconducting_gap_meV": 0.017, "london_penetration_depth_nm": 61, "coherence_length_nm": 4300, "sommerfeld_coefficient_with_phonon_enhancement_mJ_per_K2_per_mol_of_formula_units": 13, "states_of_both_spins_at_fermi_level_per_eV_per_atom": 0.69, "plasma_energy_eV": 3.8, "root_mean_square_fermi_speed_1e6_m_per_s": 0.48, "coupling_weighted_logarithmic_mean_phonon_energy_meV": 11, "coupling_weighted_root_mean_square_phonon_energy_meV": 14, "lambda_times_mean_square_phonon_energy_meV2": 68, "phonon_energy_below_which_half_of_lambda_lies_meV": 11, "highest_phonon_energy_meV": 32}, "ground_state": {"method": "r²SCAN+rVV10", "program": "dft", "energy_above_hull_meV_per_atom": 22, "magnetic_order": "none"}, "notes_on_the_results": {"notes": ["The values aren't for the structure given, but for the one to which it relaxes again in PBEsol without dispersion forces or spin–orbit coupling, where its volume is 3.3% smaller.", "The anisotropic transition temperature is from equations that let the gap vary over the Fermi surface, and follow the density of states away from the Fermi level. At a quarter of that temperature, the middle 90% of the states at the Fermi level have gaps of 0.015 to 0.025 meV, a spread of 54% of their mean. With a transition under 1 K, that spread is unsure, and isn't among the values.", "With an eighth of the points on the mesh for the Fermi surface, λ comes out 1% higher, and the transition within 0.1 K. The full mesh's density of states is within 3% of the converged one. The phonons' own mesh wasn't refined. The phonons were calculated directly at none of the wavevectors that would double the primitive cell, so an instability there could be missed."]}, "run_times": {"this_property": ["PBEsol single point, 2 runs (6 atoms): 6 s (54 k-points) and 14 s (576 k-points) on 4 vCPUs (Intel Xeon).", "PBEsol relaxation (6 atoms, 243 k-points, 5 steps): 14 s on 4 vCPUs (Intel Xeon).", "PBEsol+SOC DFPT electron–phonon coupling with its ground state, Boltzmann resistivity and Eliashberg equations (6 atoms, 243 k-points, 9-point q-mesh, 4,608-point fine k- and q-mesh): 90 min on 60 vCPUs (Intel Xeon).", "Together these used 90 vCPU-hours."]}}